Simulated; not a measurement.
{"formula": "Zn4InGa", "space_group": "F-43m", "property": "relaxed structure and formation energy", "method": {"name": "r²SCAN", "program": "dft", "known_error": "On alloys and other crystals with few anions or none in our tests, it missed measured formation enthalpies by 0.05 eV per atom and volumes by 1.5% on average. Its competing phases and elements may have used any of our builds. Put on one zero, their energies agreed within 0.13 meV per atom in nine of ten, but about one magnetic run in fifty ended in another state."}, "notes": ["A learned potential took the relaxation's first steps, and DFT finished it. No distortion of lower symmetry was looked for, except any that an order of spins or orbitals brings, so the crystal may be unstable against one.", "The hull is built from a list of measured and predicted phases of these elements, in the same method. Most of those were relaxed by a learned potential and then loosely by DFT, which in a few left the potential's cell as it was.", "The states at the Fermi level are averaged over about 0.1 eV.", "The formation energy is relative to hcp Zn, tetragonal In and α-Ga.", "Our list of phases has no other structure of this formula, so none was compared."], "structure": {"cell": {"a": 7.423}, "sites": [["Zn", "16e", 0.6246, 0.6246, 0.6246], ["In", "4a", 0, 0, 0], ["Ga", "4c", 0.25, 0.25, 0.25]], "relaxed_in": "r²SCAN", "before_relaxation": {"source": "a calculated one from the Alexandria database", "space_group": "F-43m", "cell": {"a": 7.558}, "sites": [["Zn", "16e", 0.6246, 0.6246, 0.6246], ["In", "4a", 0, 0, 0], ["Ga", "4c", 0.25, 0.25, 0.25]]}}, "values": {"formation_energy_eV_per_atom": 0.117, "energy_above_hull_meV_per_atom": 120, "cohesive_energy_eV_per_atom": 1.74, "band_gap_eV": 0.0, "states_at_fermi_level_per_eV_per_atom": 0.32, "unenhanced_sommerfeld_coefficient_mJ_per_K2_per_mol_of_atoms": 0.76, "density_g_per_cm3": 7.24, "volume_Å3_per_atom": 17.04, "magnetic_order": "none", "dimensions_of_bonding": 3, "is_polar": false, "nearest_neighbours_Å": {"Zn–Zn": 2.62, "Zn–Ga": 3.08, "Zn–In": 3.08}, "neighbours": {"Zn": "6 Zn (3 at 2.62 and 3 at 2.63 Å), 3 Ga at 3.08 Å and 3 In at 3.08 Å [icosahedron]", "In": "12 Zn at 3.08 Å and 4 Ga at 3.21 Å", "Ga": "12 Zn at 3.08 Å and 4 In at 3.21 Å"}, "lowest_mixture_of_other_formulas": [{"formula": "Zn", "share_of_atoms": 0.583}, {"formula": "ZnIn2", "space_group": "Fm-3m", "share_of_atoms": 0.25, "formation_energy_eV_per_atom": -0.011, "structure_is_from": "Alexandria"}, {"formula": "Ga", "share_of_atoms": 0.167}], "energy_above_that_mixture_meV_per_atom": 120}, "notes_on_the_results": {"notes": ["No lower state came from starting with parallel or opposed spins."]}, "run_times": {"relaxation_and_ground_state": ["The learned potential PET-MAD, first guess at the structure, which DFT may not use (6 atoms): 17 s on 4 vCPUs (AMD EPYC).", "r²SCAN single point, 9 runs: from 5 s (6 atoms, 7×7×7 k-mesh, light settings) to 19 s (12 atoms, 256 k-points, spin-polarised, light settings) on 4 vCPUs (AMD EPYC), summing to 80 s.", "r²SCAN relaxation, 2 runs (6 atoms): 9 s (7×7×7 k-mesh, 4 steps) and 12 s (1,024 k-points, 5 steps) on 4 vCPUs (AMD EPYC).", "r²SCAN single point with band energies (6 atoms, 432 k-points, bands at 83 k-points): 9 s on 4 vCPUs (AMD EPYC).", "Together these used 8.5 vCPU-minutes."]}}